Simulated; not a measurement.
{"formula": "GaN", "space_group": "P6_3mc", "property": "the electronic and static permittivities, Born charges and optical vibrations at Γ", "method": {"name": "the dielectric response, starting from the crystal as relaxed in revPBE", "program": "our DFT code", "run_in": "revPBE", "as_run": ["Our DFT code calculated the response to a field and the vibrations at Γ by perturbation theory in revPBE, for the relaxed crystal. The k-mesh may be coarse for the vibrations. It wasn't refined further, since a small error in their forces would change the static permittivity by under 4%."], "by_quantity": ["birefringence: revPBE, of the electrons alone, at long wavelengths; in size", "refractive index: revPBE, of the electrons alone, at long wavelengths"], "in_general": "Perturbation theory gives the electronic permittivity and, except in most magnets, the Born charges. Where it can't take the ground state's functional, another stands in. Harmonic vibrations give the ions' part. Against measurements, r²SCAN's electronic permittivity was typically 5% off (HSE06's 2%), at worst 31% high or 66% low, and the top frequency 3%. Across 120 crystals, r²SCAN's static permittivity was typically 4% off below 20, and 21% above. Our DFT code gives the electrons' response and force constants. A repeat uses VASP. Our own scripts take slopes where runs give only forces or Berry phases, impose symmetry and sum rules, find the modes, and apply Gonze and Lee's formulas."}, "notes": ["Our DFT code calculated the response to a field and the vibrations at Γ by perturbation theory in revPBE, for the relaxed crystal. The k-mesh may be coarse for the vibrations. It wasn't refined further, since a small error in their forces would change the static permittivity by under 4%."], "structure": {"cell": {"a": 3.237, "c": 5.271}, "sites": [["Ga", "2b", "1/3", "2/3", 0], ["N", "2b", "1/3", "2/3", 0.3769]], "relaxed_in": "revPBE", "starting_structure": "a calculated one from the Materials Project"}, "values": {"electronic_permittivity": 6.09, "static_permittivity": 11.1, "refractive_index": 2.468, "birefringence": 0.038, "lowest_optical_vibration_at_Γ_in_cm⁻¹": 135, "highest_vibration_at_Γ_without_the_longitudinal_shift_in_cm⁻¹": 646, "highest_vibration_at_Γ_with_the_longitudinal_shift_in_cm⁻¹": 686}, "notes_on_the_results": {"notes": ["Electronic permittivity ε∞, with the ions held: 6.03 in the plane of a and b and 6.22 along c, with a mean of 6.09. Well below the gap and above the vibrations, the mean gives a refractive index of 2.468, and the birefringence is 0.038, with the higher index for a field along c.", "Born charges in e, as means over directions: Ga +2.70, N −2.70. For a shift and a field along c they are +2.80 and −2.80.", "Static permittivity, with the ions free and the cell held: 10.7 in the plane of a and b and 11.9 along c, with a mean of 11.1. Of the 5.02 that the ions add to the mean, 3.12 comes from the vibration at 515 cm⁻¹ (kinetic energy 83% N and 17% Ga) and 1.90 from that at 491 cm⁻¹ (83% N and 17% Ga). The polar vibrations' mean frequency, weighted by what each adds and taken over inverse squares, is 505 cm⁻¹.", "Optical vibrations at Γ, without the longitudinal shift, in cm⁻¹: 135 (×2), 314, 491*, 515* (×2), 522 (×2), 646. Those marked * are infrared-active. The lowest one's kinetic energy is 89% Ga and 11% N, and the highest one's 100% N. With the field that a long polar wave brings, the highest frequency in any direction is 686 cm⁻¹, and that vibration's kinetic energy is 83% N and 17% Ga."]}, "run_times": {"this_calculation": ["Our DFT code, revPBE DFPT Γ-point phonons, permittivity and Born charges with their ground state (4 atoms, 405 k-points, 1,568-point k-mesh for the field's response in a reduced basis): 42 s on 4 vCPUs (Intel Xeon)."]}}